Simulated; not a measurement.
{"formula": "ZrCrFe", "space_group": "Amm2", "property": "band gap", "method": {"name": "HSE06, without phonons or spin–orbit coupling", "program": "dft", "known_error": "In our tests HSE06 closed several narrow gaps, of up to 0.3 eV, and an optical one of 0.75 eV. A zero can also be false where the real crystal has a lower symmetry."}, "notes": ["The remaining notes are on the crystal's structure and ground state.", "r²SCAN puts the magnetic metals Cr, Fe and Co too low in energy beside many of their compounds, so one that has been made can seem unstable, most of all where that element is among its competing phases.", "r²SCAN can give a metal moments that are too large, or that the real one lacks, and can choose the wrong order."], "values": {"band_gap_eV": 0.0}, "structure": {"cell": {"a": 8.274, "b": 5.215, "c": 8.739}, "sites": [["Zr", "4c", 0.1904, 0, 0], ["Zr", "4c", 0.3159, 0, 0.3351], ["Cr", "2a", 0, 0, 0.4776], ["Cr", "2b", 0.5, 0, 0.8294], ["Cr", "4d", 0, 0.2535, 0.2384], ["Fe", "4c", 0.253, 0, 0.6644], ["Fe", "4e", 0.5, 0.2466, 0.0791]], "relaxed_in": "r²SCAN", "starting_structure": "a calculated one from the Materials Project"}, "ground_state": {"method": "r²SCAN", "program": "dft", "energy_above_hull_meV_per_atom": 122, "band_gap_eV": 0.0, "magnetic_order": "ferrimagnetic"}, "notes_on_the_results": {"notes": ["Neither spin has a gap at the Fermi level in HSE06."]}, "run_times": {"this_property": ["HSE06 single point with band energies (12 atoms, 90 k-points, bands at 14 k-points, spin-polarised): 2.8 min on 16 vCPUs (AMD EPYC).", "HSE06 single point (12 atoms, 90 k-points, spin-polarised): 2.1 min on 16 vCPUs (AMD EPYC).", "Together these used 80 vCPU-minutes."]}}